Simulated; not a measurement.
{"formula": "NaPb2BiCl8", "space_group": "P2/m", "property": "relaxed structure and formation energy", "method": {"name": "r²SCAN+rVV10", "program": "dft"}, "notes": ["A learned potential took the relaxation's first steps, and DFT finished it. No distortion of lower symmetry was looked for, except any that an order of spins or orbitals brings, so the crystal may be unstable against one.", "The values with spin–orbit coupling rest on a further run, with no atom moved. All the others leave it out. In our tests on four compounds of Pb, formation energies lay 0.12 eV per atom below measured enthalpies on average without the coupling, and 0.03 below with it.", "The hull is built from a list of measured and predicted phases of these elements, in the same method. Most of those were relaxed by a learned potential and then loosely by DFT, which in a few left the potential's cell as it was.", "Without spin–orbit coupling, which lowers free atoms of Tl, Pb, Bi and Po, the cohesive energy is too high.", "A label such as Cl1 counts that element's sites, in the structure's order.", "The formation energy is relative to bcc Na, fcc Pb, rhombohedral Bi and Cl₂ molecules.", "Our list of phases has no other structure of this formula, so none was compared.", "Without spin–orbit coupling, the gap in r²SCAN+rVV10 of a compound of Pb, Bi or Po can be far wider than the real one, as it is in PbTe and Bi₂Te₃.", "With spin–orbit coupling a gap in r²SCAN+rVV10 is usually too narrow, so it needn't be nearer the real one than the gap without."], "structure": {"cell": {"a": 6.4, "b": 8.48, "c": 6.601, "beta": 90.06}, "sites": [["Na", "1a", 0, 0, 0], ["Pb", "2l", 0.5, 0.2414, 0.5], ["Bi", "1b", 0, 0.5, 0], ["Cl", "2m", 0.2517, 0, 0.6566], ["Cl", "2n", 0.231, 0.5, 0.6554], ["Cl", "4o", 0.2397, 0.2586, 0.1411]], "relaxed_in": "r²SCAN+rVV10", "before_relaxation": {"source": "a calculated one from the Alexandria database", "space_group": "P2/m", "cell": {"a": 6.553, "b": 8.655, "c": 6.79, "beta": 90.43}, "sites": [["Na", "1a", 0, 0, 0], ["Pb", "2l", 0.5, 0.2425, 0.5], ["Bi", "1b", 0, 0.5, 0], ["Cl", "2m", 0.2739, 0, 0.6683], ["Cl", "2n", 0.2481, 0.5, 0.6764], ["Cl", "4o", 0.223, 0.2616, 0.1583]]}}, "values": {"formation_energy_eV_per_atom": -1.455, "energy_above_hull_meV_per_atom": 46, "cohesive_energy_eV_per_atom": 3.15, "band_gap_eV": 3.36, "gap_is_direct": false, "least_direct_gap_eV": 3.54, "density_g_per_cm3": 4.31, "volume_Å3_per_atom": 29.86, "magnetic_order": "none", "formation_energy_with_spin_orbit_eV_per_atom": -1.365, "band_gap_with_spin_orbit_eV": 2.35, "least_direct_gap_with_spin_orbit_eV": 2.55, "dimensions_of_bonding": 3, "is_polar": false, "nearest_neighbours_Å": {"Bi–Cl": 2.71, "Na–Cl": 2.78, "Pb–Cl": 2.79}, "neighbours": {"Na": "6 Cl (2 at 2.78 and 4 at 2.83 Å) [NaCl₆ octahedron, angles 79 to 101°]", "Pb": "6 Cl (2 at 2.79, 2 at 2.90 and 2 at 2.97 Å) [PbCl₆ octahedron, angles 85 to 95°]", "Bi": "6 Cl (2 at 2.71 and 4 at 2.72 Å) [BiCl₆ octahedron, angles 82 to 98°]", "Cl1": "1 Na at 2.78 Å and 2 Pb at 2.79 Å", "Cl2": "1 Bi at 2.71 Å and 2 Pb at 2.97 Å", "Cl3": "1 Bi at 2.72 Å, 1 Na at 2.83 Å and 1 Pb at 2.90 Å"}, "lowest_mixture_of_other_formulas": [{"formula": "PbCl2", "space_group": "Pnma", "share_of_atoms": 0.5, "formation_energy_eV_per_atom": -1.464, "structure_is_from": "the Materials Project"}, {"formula": "NaBiCl4", "space_group": "P-1", "share_of_atoms": 0.5, "formation_energy_eV_per_atom": -1.537, "structure_is_from": "our own calculations"}], "energy_above_that_mixture_meV_per_atom": 46}, "notes_on_the_results": {"notes": ["Through its 6 Cl, Na shares edges with 2 Bi, and corners with 8 Pb. Through its 6 Cl, Pb shares edges with 2 Pb, and corners with 4 Na and 4 Bi. Through its 6 Cl, Bi shares edges with 2 Na, and corners with 8 Pb.", "No moments survive from a start with parallel spins.", "The band gap is indirect, from the zone-boundary point k = (0, 0.5, 0) to the zone-boundary point k = (0.5, 0, 0). The least direct gap lies at the zone-boundary point k = (0.5, 0, 0). Here k is in the reciprocal axes of the conventional cell."], "on_the_method": {"known_error": "On compounds with a large volume per atom in our tests, it missed measured formation enthalpies by 0.06 eV per atom and volumes by 1.7% on average. Its competing phases and elements may have used any of our builds. Put on one zero, their energies agreed within 0.13 meV per atom in nine of ten, but about one magnetic run in fifty ended in another state."}}, "run_times": {"relaxation_and_ground_state": ["The learned potential PET-MAD, first guess at the structure, which DFT may not use (12 atoms): 17 s on 4 vCPUs (AMD EPYC).", "r²SCAN+rVV10 single point, 2 runs (12 atoms): 6 s (3×3×3 k-mesh) and 35 s (36 k-points, spin-polarised) on 4 vCPUs (Intel Xeon).", "r²SCAN+rVV10 single point (12 atoms, 96 k-points): 10 s on 16 vCPUs (Intel Xeon).", "r²SCAN+rVV10 relaxation (12 atoms, 36 k-points, 6 steps): 11 s on 16 vCPUs (Intel Xeon).", "r²SCAN+rVV10 single point with band energies, 2 runs (12 atoms, 36 k-points): 10 s (bands at 36 k-points) and 13 s (bands at 89 k-points) on 16 vCPUs (Intel Xeon).", "r²SCAN+rVV10 single point with band energies (12 atoms, 36 k-points, bands at 10 k-points): 10 s on 4 vCPUs (Intel Xeon).", "r²SCAN+rVV10+SOC single point with band energies, 2 runs (12 atoms, 3×3×3 k-mesh): 12 s (bands at 12 k-points) and 18 s (with a search for the band edges over many further k-points) on 16 vCPUs (Intel Xeon).", "Together these used 24 vCPU-minutes."]}}